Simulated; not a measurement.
{"formula": "Ni5Zn2As", "space_group": "I4/mmm", "property": "plasma frequency and Fermi velocity", "method": {"name": "r²SCAN", "program": "The DFT code and BoltzTraP2 26.3.1", "known_error": "In our tests on 28 metals, its plasma frequencies missed the measured ones by 13% in the median and were mostly too high, most of all in the magnets Fe and FeSn, at 1.7 and 2.6 times the measured."}, "notes": ["BoltzTraP2 interpolated the bands from 1368 irreducible k-points. The sums over the Fermi surface are at 300 K, without spin–orbit coupling. The plasma frequency is Drude's, unscreened. All electrons are taken to have one mean free path λ, which isn't calculated. Correlations that make electrons heavier are left out."], "structure": {"cell": {"a": 3.629, "c": 13.839}, "sites": [["Ni", "2a", 0, 0, 0], ["Ni", "8g", 0, 0.5, 0.1226], ["Zn", "4e", 0, 0, 0.2463], ["As", "2b", 0, 0, 0.5]], "relaxed_in": "r²SCAN", "starting_structure": "a calculated one from the Alexandria database"}, "values": {"plasma_frequency_eV": 4.1, "rms_fermi_velocity_1e5_m_per_s": 3.54, "resistivity_times_mean_free_path_1e-16_ohm_m2": 11.4, "lowest_plasma_frequency_eV": 3.95, "highest_plasma_frequency_eV": 4.38, "resistivity_times_mean_free_path_along_best_axis_1e-16_ohm_m2": 10.7, "resistivity_times_mean_free_path_along_worst_axis_1e-16_ohm_m2": 11.9}, "ground_state": {"method": "r²SCAN", "program": "dft", "energy_above_hull_meV_per_atom": 53, "magnetic_order": "none"}, "notes_on_the_results": {"notes": ["The plasma frequency is 3.95 eV in the ab plane and 4.38 along c, with a root mean square of 4.10. On their own k-mesh, these sums have 0.58 states per eV and atom at the Fermi level.", "The resistivity times λ is 11.9 × 10⁻¹⁶ Ω m² in the ab plane and 10.7 along c, with a harmonic mean of 11.4."]}, "run_times": {"this_property": ["r²SCAN single point with band energies, 2 runs (8 atoms, 512 k-points): 15 s (bands at 87 k-points) and 23 s (bands at 212 k-points) on 4 vCPUs (AMD EPYC).", "r²SCAN single point with band energies, 5 runs (8 atoms, 512 k-points): from 10 s (bands at 320 k-points) to 22 s (bands at 1,368 k-points) on 16 vCPUs (AMD EPYC), summing to 68 s.", "BoltzTraP2, band interpolation and Boltzmann transport, 4 runs (8 atoms): from 4 s (7 bands, 87 irreducible k-points) to 20 s (7 bands, 1,368 irreducible k-points) on 4 vCPUs (AMD EPYC), summing to 37 s.", "Together these used 23 vCPU-minutes."]}}